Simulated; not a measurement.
{"formula": "ScHf2Ir4Zn", "space_group": "R-3m", "property": "optical response and colour of a metal", "method": {"name": "r²SCAN", "program": "dft", "known_error": "In our tests on 21 metals, its reflectance near 633 nm missed the measured one by 4 percentage points in the median, but by 19 to 28 in copper, TiN and AuAl₂, and in an earlier test by 38 in VN."}, "notes": ["The spectrum is that of independent particles, without local fields or spin–orbit coupling. The free electrons' damping isn't calculated, but taken as 0.1 eV. The transitions between bands are smeared by 0.1 eV, and their lifetimes, which would smooth peaks and dips, are left out.", "A reflectance is a flat surface's at normal incidence, and the colour is that of its mirror reflection in daylight. They and ε are means over polarisations. The film is free-standing and has that mean ε, and the sunlight is AM1.5G. The sphere is far smaller than the wavelength, and a value for a range is a mean over photon energy. The dip is the lowest clear local minimum from 390 to 750 nm, and its place is only rough.", "These are the figures of the magnetic order that is given, and can change much with that order. The plasma energy and colour can be far off if the moments are false.", "The lowest plasmon is taken as the first energy at which ε₁ rises through zero with an ε₂ under 2, or under 5 if that zero is sharp. The strongest peak of energy loss can lie far higher. Over 8 eV ε₁ often grazes zero, so the plasmon can be many eV wide, and another zero could have counted. Its energy hasn't been tested against measurement."], "caution": "The crystal's structure or ground state is in some doubt; see the notes after the results.", "structure": {"cell": {"a": 4.511, "c": 22.159}, "sites": [["Sc", "3a", 0, 0, 0], ["Hf", "6c", 0, 0, 0.2459], ["Ir", "6c", 0, 0, 0.1236], ["Ir", "6c", 0, 0, 0.3743], ["Zn", "3b", 0, 0, 0.5]], "relaxed_in": "r²SCAN", "starting_structure": "a calculated one from the Alexandria database"}, "values": {"unscreened_plasma_energy_of_free_electrons_eV": 4.25, "polarisation_of_plasmon_and_onset": "none, as they are those of the mean ε", "lowest_plasmon_eV": 15.09, "interband_onset_eV": null, "reflectance_percent": {"450 nm": 40, "550 nm": 40, "633 nm": 46, "650 nm": 47}, "permittivity_at_633_nm": {"ε1": 0.78, "ε2": 13}, "dip_in_reflectance": {"wavelength_nm": 500, "reflectance_percent": 39}, "interband_ε2": {"0.5 eV": 49, "0.75 eV": 33, "1 eV": 32, "1.25 eV": 33, "1.5 eV": 24, "2 eV": 13, "3 eV": 12, "5 eV": 17}, "colour_CIELAB": {"L*": 70, "a*": 4, "b*": 2, "C*": 5}, "sunlight_absorbed_by_an_opaque_piece_percent": 46, "daylight_through_a_10_nm_film_percent": 36, "width_of_hyperbolic_range_eV": 0.0, "absorption_of_a_small_sphere_in_water_um2_per_um3": {"400 to 700 nm": 15, "700 to 1350 nm": 5.8}, "mean_interband_ε2_from_800_to_2500_nm": 33}, "ground_state": {"method": "r²SCAN", "program": "dft", "energy_above_hull_meV_per_atom": 28, "magnetic_order": "ferromagnetic", "kind_of_order_is_decided_in_this_method": false}, "notes_on_the_results": {"notes": ["The free electrons' plasma energy is 4.25 eV (4.2 across c and 4.3 along c). The mean ε₁ first rises through zero at 0.97 eV, but with an ε₂ of 33 that is too damped to count as a plasmon. The lowest zero that is sharp, or has little loss, is the plasmon at 15.09 eV.", "Up to 8 eV, the mean ε₂ of the transitions between bands has a local peak of 17 at 4.6 eV. It is already over 1 at 0.3 eV, the lowest energy that is looked at, so no onset is given. A clear window, in which it stays under 1 just above the plasmon, is looked for only where the plasmon lies under 5 eV.", "At 633 nm, depending on the polarisation, it reflects 47% across c and 44% along c, a contrast of 2 points by the unrounded values.", "The absorption of a small sphere of it in water has no strong, clear peak between 0.5 and 5 eV, but rises to 30 μm² per μm³ by 5 eV. The sphere's plasmon needs ε₁ near −3.5 and a small ε₂.", "From 0.93 eV to 0.99 eV, ε₁ is negative for one polarisation and positive for another, and that is the widest of several such stretches. But to count as hyperbolic it has to be larger in size than ε₂ in both, and no such range is 0.05 eV wide. Within that stretch it comes nearest at 0.96 eV, where ε is −1.2 + 33i across c and 1.4 + 33i along c.", "The remaining notes are on the crystal's structure and ground state.", "The magnetic order is undecided, since the lowest states are too close to rank with confidence. DFT often gives a metal weak moments that the real one lacks, so this one's may not be real.", "Spin–orbit coupling takes the ground state's density of states at the Fermi level from 0.44 to 0.56 per eV per atom."]}, "run_times": {"this_property": ["r²SCAN single point with independent-particle optics (8 atoms, 864 k-points, 149 bands, k·p interpolation between the k-points, spin-polarised): 65 s on 16 vCPUs (AMD EPYC)."]}}